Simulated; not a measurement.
{"formula": "PtSbSe4", "space_group": "C2/m", "property": "orbital make-up of the electronic states", "method": {"name": "r²SCAN+rVV10, with Löwdin's projections of the states", "program": "our DFT code", "known_error": "In our tests on 61 crystals, our DFT code and VASP agreed within 0.05 eV on a centre and 1 point on a share nine times in ten, but another choice of orbitals often changes a share by 10 to 60% of itself, and typically moves a centre by 0.1 eV, or by 0.3 for an early metal's d and 0.7 for a metal's p."}, "notes": ["Our DFT code projects the states on free atoms' orbitals, made orthogonal by Löwdin's method, and our own script averages over energy, so counts and shares are approximate.", "A shell's centre is the mean energy of the middle 80% of its filled states, over all its element's atoms, and its marks are the means around their 10% and 90% points. Its count includes its share of the bonds, so a formally empty shell has one too.", "Energies are from the Fermi level, and states are counted down to −12 eV, or −17 for Sb 5s, Sb 5p and Se 4p. A shell may have gaps between its marks, so its centre is a mean and needn't be a level. Weight in a distant band can pull a mark far out, and the centre too.", "Densities of states are of both spins, and are converged to about 5%, except beside narrow peaks and in dips. Those at the Fermi level are averaged over about 0.1 eV, so beside a steep edge they take in its tail.", "The rest of the states lies in shells that aren't named, such as most elements' outer s, or in no orbital, as between the atoms. Most metals' empty p shells aren't projected on, so their neighbours' counts and shares take in part of that weight.", "These states are calculated without spin–orbit coupling, which would split Pt 5d, Sb 5p and Se 4p."], "structure": {"cell": {"a": 11.89, "b": 3.768, "c": 6.544, "beta": 101.05}, "sites": [["Pt", "2a", 0, 0, 0], ["Sb", "2d", 0, 0.5, 0.5], ["Se", "4i", 0.133, 0, 0.3494], ["Se", "4i", 0.3777, 0, 0.0955]], "relaxed_in": "r²SCAN+rVV10", "starting_structure": "a calculated one from the Alexandria database"}, "values": {"filled_shells": {"Pt 5d": {"electrons_per_atom": 8.4, "centre_eV": -4.62, "lower_mark_eV": -6.2, "upper_mark_eV": -2.5}, "Sb 5s": {"electrons_per_atom": 1.8, "centre_eV": -9.56, "lower_mark_eV": -14.7, "upper_mark_eV": -2.4}, "Sb 5p": {"electrons_per_atom": 2.5, "centre_eV": null, "lower_mark_eV": null, "upper_mark_eV": -2.5}, "Se 4p": {"electrons_per_atom": 4.3, "centre_eV": -3.64, "lower_mark_eV": -6.6, "upper_mark_eV": -1.3}}, "states_at_the_fermi_level_per_eV_per_atom": 0.58, "mean_states_per_eV_per_atom_in_ranges_from_the_fermi_level": {"−1.5 to 0 eV": 0.28, "−0.3 to 0 eV": 0.36, "0 to 0.3 eV": 0.47, "0 to 1.5 eV": 0.54}, "shares_at_the_fermi_level_percent": {"Se 4p": 69, "Sb 5s": 16, "Pt 5d": 9, "Sb 5p": 2, "the rest": 4}, "states_at_the_fermi_level_per_eV_per_atom_of_its_element": {"Pt 5d": 0.31, "Sb 5s": 0.57, "Sb 5p": 0.056, "Se 4p": 0.6}}, "ground_state": {"method": "r²SCAN+rVV10", "program": "our DFT code", "energy_above_hull_meV_per_atom": 47, "magnetic_order": "none"}, "notes_on_the_results": {"notes": ["Part of Sb 5p lies far down, among the s bands, which pull its lower mark down to −13.8 eV, and can pull its centre too, which comes out at −5.51 eV, so neither is given as a value.", "Within 1.5 eV of the Fermi level the density of states, per eV and atom and averaged over about 0.1 eV, is highest (0.94) at +1.00 eV. It stays above half of that from +0.68 to +1.33 eV. Within 1.5 eV of the Fermi level it is lowest (0.030) at −0.75 eV."]}, "run_times": {"this_property": ["Our DFT code, r²SCAN+rVV10 single point with density of states (6 atoms, 600 k-points, 3,240-point k-mesh for the density of states): 44 s on 16 vCPUs (AMD EPYC)."]}}